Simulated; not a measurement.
{"formula": "K2TaPN4", "space_group": "I-4", "property": "Bader charges", "method": {"name": "r²SCAN, with Bader's analysis of the density", "program": "our DFT code", "known_error": "In our tests on over 100 crystals, our DFT code's and VASP's mean charges of an element differed by 0.01 e in the median, and by about 0.3 e at most, in perchlorates, where our DFT code's match a calculation with all the electrons."}, "notes": ["A Bader charge is not an oxidation state: in a salt it's usually smaller, and in an alloy it also counts how the atoms share the space.", "Our own script averages the atoms' charges, and gives any maximum of the density on a bond between two like atoms of a non-metal or metalloid to those atoms.", "The values leave out spin–orbit coupling.", "The remaining notes are on the crystal's structure and ground state.", "The gap in r²SCAN is typically 20 to 30% too narrow, by our tests."], "structure": {"cell": {"a": 5.626, "c": 8.03}, "sites": [["K", "2a", 0, 0, 0], ["K", "2c", 0, 0.5, 0.25], ["Ta", "2b", 0, 0, 0.5], ["P", "2d", 0, 0.5, 0.75], ["N", "8g", 0.0723, 0.2722, 0.6341]], "relaxed_in": "r²SCAN", "starting_structure": "a calculated one from the Open Quantum Materials Database"}, "values": {"mean_charges_e": {"K": 0.82, "Ta": 2.52, "P": 3.62, "N": -1.95}, "mean_basin_volumes_Å3": {"K": 19.5, "Ta": 12.1, "P": 3.5, "N": 18.1}}, "ground_state": {"method": "r²SCAN", "program": "our DFT code", "energy_above_hull_meV_per_atom": 0, "magnetic_order": "none"}, "run_times": {"this_property": ["Our DFT code, r²SCAN single point with Bader charges (8 atoms, 300 k-points): 10 s on 4 vCPUs (AMD EPYC)."]}}